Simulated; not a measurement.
{"formula": "CrPt6Zn", "space_group": "P4/mmm", "property": "relaxed structure and formation energy", "method": {"name": "r²SCAN", "program": "our DFT code", "known_error": "On magnetic metals in our tests, it missed measured formation enthalpies by 0.08 eV per atom and volumes by 2% on average. Its competing phases and elements may have used any of our builds. Put on one zero, their energies agreed within 0.13 meV per atom in nine of ten, but about one magnetic run in fifty ended in another state."}, "notes": ["A learned potential took the relaxation's first steps, and DFT finished it. No distortion of lower symmetry was looked for, except any that an order of spins or orbitals brings, so the crystal may be unstable against one.", "The values with spin–orbit coupling rest on a further run, with no atom moved and the spins started along c. All the others leave it out. In our tests on six compounds, our DFT code and VASP differed by 0.01 eV per atom on average in the coupling's effect on the formation energy.", "The hull is built from a list of measured and predicted phases of these elements, in the same method. Most of those were relaxed by a learned potential and then loosely by DFT, which in a few left the potential's cell as it was.", "In our tests the cohesive energies of 22 transition metals missed by 0.4 eV per atom on average, and a compound carries its elements' errors in proportion.", "The states at the Fermi level are averaged over about 0.1 eV.", "A label such as Pt1 counts that element's sites, in the structure's order.", "The formation energy is relative to antiferromagnetic bcc Cr, fcc Pt and hcp Zn.", "Our list of phases has no other structure of this formula, so none was compared.", "r²SCAN puts the magnetic metals Cr, Fe and Co too low in energy beside many of their compounds, so one that has been made can seem unstable, most of all where that element is among its competing phases. In our tests, the formation energies of CoSb, Co₂P, Zr₂Co, HfCo₂, FeGe, FeSi and Cr₃Si lay about 0.1 to 0.2 eV per atom above measured ones, but those of Pt's alloys with Cr or Fe (CrPt₃, FePt, FePt₃ and Fe₃Pt) lay about as far below.", "r²SCAN can give a metal moments that are too large, or that the real one lacks, and can choose the wrong order."], "values": {"formation_energy_eV_per_atom": -0.361, "energy_above_hull_meV_per_atom": 0, "cohesive_energy_eV_per_atom": 5.24, "band_gap_eV": 0.0, "states_at_fermi_level_per_eV_per_atom": 1.2, "unenhanced_sommerfeld_coefficient_mJ_per_K2_per_mol_of_atoms": 2.83, "density_g_per_cm3": 18.1, "volume_Å3_per_atom": 14.77, "magnetic_order": "antiferromagnetic", "kind_of_order_is_decided_in_this_method": true, "net_moment_μB_per_formula_unit": 0.0, "formation_energy_with_spin_orbit_eV_per_atom": -0.342, "band_gap_with_spin_orbit_eV": 0.0, "states_at_fermi_level_with_spin_orbit_per_eV_per_atom": 1.16, "dimensions_of_bonding": 3, "is_polar": false, "nearest_neighbours_Å": {"Cr–Pt": 2.75, "Pt–Pt": 2.75, "Pt–Zn": 2.76}, "neighbours": {"Cr": "12 Pt (8 at 2.75 and 4 at 2.76 Å) [cuboctahedron]", "Pt1": "8 Pt at 2.75 Å and 4 Cr at 2.76 Å [cuboctahedron]", "Pt2": "4 Zn at 2.76 Å and 8 Pt at 2.76 Å [cuboctahedron]", "Pt3": "2 Cr at 2.75 Å, 8 Pt (2 at 2.75 and 6 at 2.76 Å) and 2 Zn at 2.76 Å [cuboctahedron]", "Zn": "12 Pt at 2.76 Å [cuboctahedron]"}, "shortest_distances_of_other_pairs_Å": {"Cr–Zn": 3.89, "Cr–Cr": 3.9, "Zn–Zn": 3.9}, "lowest_mixture_of_other_formulas": [{"formula": "Cr2Pt9Zn", "space_group": "P4/mmm", "share_of_atoms": 0.75, "formation_energy_eV_per_atom": -0.352, "structure_is_from": "Alexandria"}, {"formula": "Pt3Zn", "space_group": "Pm-3m", "share_of_atoms": 0.25, "formation_energy_eV_per_atom": -0.364, "structure_is_from": "the Materials Project"}], "energy_above_that_mixture_meV_per_atom": -6}, "structure": {"cell": {"a": 3.898, "c": 7.779}, "sites": [["Cr", "1a", 0, 0, 0], ["Pt", "1c", 0.5, 0.5, 0], ["Pt", "1d", 0.5, 0.5, 0.5], ["Pt", "4i", 0, 0.5, 0.2486], ["Zn", "1b", 0, 0, 0.5]], "relaxed_in": "r²SCAN", "before_relaxation": {"source": "a calculated one from the Open Quantum Materials Database", "space_group": "P4/mmm", "cell": {"a": 3.925, "c": 7.83}, "sites": [["Cr", "1a", 0, 0, 0], ["Pt", "1c", 0.5, 0.5, 0], ["Pt", "1d", 0.5, 0.5, 0.5], ["Pt", "4i", 0, 0.5, 0.2459], ["Zn", "1b", 0, 0, 0.5]]}}, "notes_on_the_results": {"notes": ["The relaxed crystal is itself among the listed phases, one from OQMD."]}, "run_times": {"relaxation_and_ground_state": ["The learned potential PET-OMat, first guess at the structure, which DFT may not use (8 atoms): 11 s on 4 vCPUs (AMD EPYC).", "Our DFT code, r²SCAN single point, 13 runs: from 8 s (8 atoms, 384 k-points, spin-polarised, light settings) to 46 s (16 atoms, 192 k-points, spin-polarised, light settings) on 4 vCPUs, summing to 4.2 min.", "Our DFT code, r²SCAN single point (16 atoms, 392 k-points, spin-polarised): 49 s on 16 vCPUs (AMD EPYC).", "Our DFT code, r²SCAN relaxation, 2 runs (8 atoms, spin-polarised): 34 s (810 k-points, 4 steps) and 43 s (300 k-points, 6 steps) on 4 vCPUs (Intel Xeon).", "Our DFT code, r²SCAN relaxation (16 atoms, 196 k-points, spin-polarised, 5 steps): 4 s on one H100 GPU.", "Our DFT code, r²SCAN single point with band energies (16 atoms, 392 k-points, bands at 111 k-points, spin-polarised): 36 s on 16 vCPUs (Intel Xeon).", "Our DFT code, r²SCAN single point with density of states (16 atoms, 98 k-points, 784-point k-mesh for the density of states, spin-polarised): 57 s on 4 vCPUs (Intel Xeon Platinum 8488C).", "Our DFT code, r²SCAN+SOC single point with density of states (16 atoms, 98 k-points, 784-point k-mesh for the density of states): 22 s on one H100 GPU.", "Together these used 49 vCPU-minutes and 27 s of an H100."]}}